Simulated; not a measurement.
{"formula": "Sr2InTaO6", "space_group": "I4/m", "property": "point defect", "of": {"defect": "O vacancy", "site": ["O", "8h", 0.2063, 0.3144, 0]}, "method": {"name": "r²SCAN supercell at one k-point, searched from several starting structures in PBEsol, corrected for its size, and set against HSE06's band edges", "program": "VASP 6.6.1, with our DFT code for the band edges and the permittivity, and pydefect 0.10.1 for the correction", "known_error": "Seven anion vacancies' levels were 0.6 eV from measured ones on average; formation energies were 0.5 eV off for Schottky and Frenkel pairs, nearly all in halides, and a like calculation of neutral oxygen vacancies was 0.8 eV off."}, "notes": ["The band edges are HSE06's, by our DFT code, 5.9 eV apart. Aligned by the mean electrostatic potential, HSE06's valence-band top lies 0.75 eV below r²SCAN's, and its conduction-band bottom 0.31 eV above r²SCAN's, whose gap is 4.84 eV with the supercell's settings. These values leave out spin–orbit coupling, which narrows the ground state's gap by 0.04 eV. Unless it is said below, a deep level stays put while those edges move, so its depth changes by that edge's shift.", "The remaining notes are on the crystal's structure and ground state.", "A real form can lie above another if it is made at high pressure or temperature. DFT can also misrank two forms, as r²SCAN puts rutile above anatase, and hcp Co above bcc.", "In a wide-gap oxide of Ti, V, Nb, Ta, Mo or W, the gap in r²SCAN is typically 0 to 15% below the measured edge of absorption, by our tests."], "caution": "Some of these results are doubtful; see the notes after them.", "values": {"stable_charges": null, "transition_levels": null, "formation_energy_with_fermi_level_at_valence_band_top_eV": null, "formation_energy_with_fermi_level_in_mid_gap_eV": null}, "structure": {"cell": {"a": 5.707, "c": 8.248}, "sites": [["Sr", "4d", 0, 0.5, 0.25], ["In", "2a", 0, 0, 0], ["Ta", "2b", 0, 0, 0.5], ["O", "4e", 0, 0, 0.2596], ["O", "8h", 0.2063, 0.3144, 0]], "relaxed_in": "r²SCAN", "starting_structure": "a calculated one from the Materials Project"}, "ground_state": {"method": "r²SCAN", "program": "our DFT code", "energy_above_hull_meV_per_atom": 7, "magnetic_order": "none"}, "notes_on_the_results": {"notes": ["The perfect crystal gains by a distortion that a defect or a carrier set off in another calculation, so it is probably unstable at 0 K, and these numbers are for the undistorted form.", "Charges from +2 to −2 were calculated, in a supercell of 60 atoms whose images lie 9.9 Å apart. There, at one mean-value k-point, away from Γ, VASP relaxed 14 defect structures with PBEsol, and then, with r²SCAN, the best at each charge that the defect held. A relaxation stops, often at its first step in the second functional, once it is predicted to gain under 4 meV more in the first or 8 meV in the second, and that gain is counted. One that runs out of steps may have up to 50 meV left. The size correction (after Kumagai and Oba) uses a static permittivity of 20 to 28 by axis. Of two sites it is on the one that is lowest at a charge of +2, by 0.09 eV in PBEsol. Its other charges were started only there, and on another site its levels may differ.", "The defect's levels aren't settled, since at a charge of −2 the whole cell rearranged. Started from the same rearrangement, the perfect supercell gains nothing that matters in PBEsol, so the rearrangement is the defect's own, and reaches too far for this cell.", "The study goes on without counting those runs of the defect, so none of the numbers below is settled. As the Fermi level rises through the gap, the defect's charge goes from +2 to 0, then −1, then −2. (+2/0) lies 3.28 eV above the valence-band top and 2.62 eV below the conduction-band bottom. It takes more than one electron at once, but there the charge +1 lies 0.06 eV higher, so near that a negative U isn't shown. (0/−1) lies 5.17 eV above the valence-band top and 0.73 eV below the conduction-band bottom. (−1/−2) lies 5.53 eV above the valence-band top and 0.37 eV below the conduction-band bottom.", "At a charge of +2, its nearest Ta (at first 1.98 Å away) moves about 0.2 Å outwards, and its nearest In (at first 2.15 Å away) moves about 0.1 Å outwards. At a charge of 0, its nearest Ta (at first 1.98 Å away) moves about 0.05 Å outwards, and its nearest In (at first 2.15 Å away) moves about 0.6 Å inwards. At a charge of −1, with one unpaired electron and 72% of the atoms' spin on one Ta, its nearest Ta (at first 1.98 Å away) moves about 0.1 Å inwards, and its nearest In (at first 2.15 Å away) moves about 0.7 Å inwards. At a charge of −2, its nearest Ta (at first 1.98 Å away) moves about 0.15 Å inwards, and its nearest In (at first 2.15 Å away) moves about 0.9 Å inwards.", "Formation energy, not settled: 1.18 eV with the Fermi level in mid-gap (−4.72 eV at the valence-band top and 0.75 eV at the conduction-band bottom), under the conditions of growth that favour the defect most, with a chemical potential, counted from the element at 0 K, of −3.42 eV for O, in equilibrium with elemental In and solid Sr₄Ta₂O₉ from Alexandria. Under the conditions that favour it least, it costs 2.32 eV more. Where the energy is below zero, the defect would form until it had moved the Fermi level.", "At a charge of 0 the defect can capture a hole from the valence-band top, which frees 3.22 eV. Its luminescence isn't settled, since its levels aren't, so these numbers are only for information. The atoms then move, by 5.6 amu^½ Å in mass-weighted distance, and give 1.34 eV to phonons, so the emission peaks at 1.88 eV. Of that relaxation, 0.41 eV is the correction for the cell's size, mostly for the ions' polarisation beyond it. The motion and its forces are only those within the cell. By the forces that set off that motion, the phonons' mean energy is 44 meV, and so the Huang–Rhys factor is 30. That makes the band 0.57 eV wide at half its height in the cold, and 0.69 eV at 300 K. The two states' parabolas cross 0.66 eV up, which is the classical barrier to capture without light. Any error in HSE06's gap passes into these energies. This capture is at the level (+1/0), 3.22 eV above the valence-band top and 2.68 eV below the conduction-band bottom. That isn't among the levels above, since the state at a charge of +1 misses being stable by 0.06 eV where it comes nearest. In that state, with one unpaired electron and 31% of the atoms' spin on one In, its nearest Ta (at first 1.98 Å away) moves about 0.1 Å outwards, and its nearest In (at first 2.15 Å away) moves about 0.1 Å inwards.", "At a charge of −2 at least one starting structure didn't settle, or rearranged the whole cell, and is left out.", "These further numbers aren't settled. Another state at a charge of −2 isn't counted, since the whole cell rearranged. If it is counted, then by r²SCAN's own states, at +2, +1, 0, −1 and −2, (0/−2) lies 1.10 eV below the conduction-band bottom.", "The remaining notes are on the crystal's structure and ground state.", "The crystal lies 7 meV per atom above another structure of this formula, a measured one (COD 1544359) in space group P2_1/c."]}, "run_times": {"this_property": ["Our DFT code, HSE06 single point with band energies (10 atoms, 4×4×4 k-mesh, bands at 3 k-points): 43 s on 16 vCPUs (AMD EPYC).", "Our DFT code, r²SCAN single point with band energies (10 atoms, 5×5×5 k-mesh, bands at 4 k-points): 7 s on 4 vCPUs (AMD EPYC).", "Our DFT code, r²SCAN DFPT Γ-point phonons, permittivity and Born charges with their ground state (10 atoms, 4×4×4 k-mesh, further k-points of its own for the field's response): 16 s on 16 vCPUs (AMD EPYC).", "pydefect, finite-size charge corrections, 18 runs: 2 to 3 s each on 4 vCPUs, summing to 44 s.", "Its runs, timed or not, include those on the perfect crystal, and any on an element, but not those behind its hull of competing phases."]}}